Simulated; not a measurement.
{"material": "amorphous Zr₅₅Al₄₅ oxynitride with 10% N", "family": "amorphous high-κ oxides", "design": {"base": "Zr", "second": "Al", "second_percent": 45, "third": null, "third_percent": 0, "fourth": null, "fourth_percent": 0, "nitrogen": 10}, "nominal_atomic_percent": {"Al": 16.73, "N": 6.28, "O": 56.55, "Zr": 20.44}, "method": "One cell of this glass, which learned potentials quenched from the melt and DFT then relaxed. One cell's values scatter about the glass's. Springs kept the hot anions from pairing. So fast a quench leaves more disorder than a real glass has, and the composition may really crystallise or unmix. VASP then calculated the cells in r²SCAN+rVV10 at one k-point, without spin. A cell counts as relaxed if no force is over 0.15 eV/Å. A learned potential proposes how the ions follow a strain or a field, and directions in which it slides are pinned. That can leave one cell's modulus a fifth too high. The moduli are Voigt's averages, an upper bound. Neighbours are counted within 1.32 times the cation's usual distance to its three nearest anions, and their means are over the cations. The mean bond length averages each kind of bond's median. The formation energy is from the elements' crystals and molecules, whose runs had their own cutoff and k-meshes, with no correction. The electrons' responses are plain r²SCAN's. The spectrum is of independent electrons on a finer mesh, with the empty bands raised by HSE06's shift. Tauc's line is fitted where α is 30,000 to 200,000 per cm, and no gap is given where it ends well below the cells' lowest transitions. The index is at 633 nm, from ε∞ in a finite field, with that spectrum's dispersion.", "check_against_measurements": {"summary": "Against measurements on dense films and bulk glasses of oxides and oxynitrides, this method's mean error, and its root-mean-square error in a change, were: density 1% low and 5% (45 cases); Young's modulus 18% low and 21% (29 cases); index 1% high and 3% (34 cases); dielectric constant κ 3% low and 37% (76 cases); Tauc gap 13% low and 23% (31 cases, and 1 with no value). Over amorphous materials of all sorts, they were 1% high and 2% for 50 bond lengths, and 1% high and 13% for 53 coordination numbers. No formation energy or thermal conductivity was compared.", "properties": {"density": {"bar": "met", "least_change_taken_as_resolved": "12%"}, "Young's modulus": {"bar": "missed, with an error in a change of 21% (23% among films), against a bar of 11% and 64% for predicting no change", "least_change_taken_as_resolved": "26%"}, "refractive index": {"bar": "missed, with an error in a change of 4.1% among films, against a bar of 3.5% and 19% for predicting no change", "least_change_taken_as_resolved": "7%"}, "dielectric constant κ": {"bar": "missed, with an error in a change of 37% (45% among films), against a bar of 15% and 90% for predicting no change", "least_change_taken_as_resolved": "57%"}, "Tauc gap": {"bar": "missed, with an error in a change of 23%, against a bar of 9% and 39% for predicting no change", "least_change_taken_as_resolved": "26%"}, "mean bond length": {"bar": "missed, with an error in a change of 2.7% among films, against a bar of 2% and 22% for predicting no change", "least_change_taken_as_resolved": "4%"}, "mean coordination number": {"bar": "missed, with an error in a change of 13% (15% among films), against a bar of 10% and 69% for predicting no change", "least_change_taken_as_resolved": "17%"}}}, "known_limit": "In the comparison with measurements, five of nine films with much La or Zr had a calculated κ of 1.6 to 1.8 times the measured one, though two of LaLuO₃ had a third too little. So a rise in κ that comes from adding either may not be real.", "atoms_in_the_cell": {"Al": 18, "N": 6, "O": 58, "Zr": 20}, "density_g_per_cm3": 4.523, "youngs_modulus_gpa": 147.925, "mean_coordination": 5.395, "mean_bond_length_angstrom": 2.003, "formation_energy_ev_per_atom": -3.234, "static_dielectric_constant": 16.237, "refractive_index": 2.05, "tauc_gap_ev": 4.113, "bulk_modulus_gpa": 120.344, "shear_modulus_gpa": 57.108, "electronic_dielectric_constant": 4.057, "hse06_gap_between_levels_at_gamma_ev": 4.402, "failures": [], "structure_from_the_learned_potential": {"cubic_cell_side_angstrom": 10.689, "positions_angstrom": {"Al": [[9.913, 7.586, 4.858], [2.001, 2.338, 5.729], [8.828, 1.112, 0.219], [7.677, 8.942, 5.599], [7.736, 6.139, 9.961], [3.814, 5.371, 8.686], [7.214, 1.121, 7.127], [9.674, 1.06, 5.136], [1.932, 4.59, 1.885], [6.686, 4.129, 7.681], [4.514, 0.828, 5.585], [6.599, 10.617, 0.901], [6.532, 2.975, 10.075], [1.238, 9.245, 5.992], [4.866, 9.839, 2.832], [6.78, 0.603, 4.266], [7.21, 7.507, 2.21], [6.688, 8.889, 8.471]], "N": [[5.322, 10.187, 4.526], [0.79, 3.762, 3.147], [0.583, 9.151, 1.563], [1.812, 1.006, 1.493], [8.268, 7.911, 3.934], [0.602, 8.737, 4.203]], "O": [[6.846, 1.286, 2.672], [6.098, 3.954, 4.0], [2.126, 4.189, 5.528], [1.314, 10.214, 8.413], [2.42, 4.279, 8.78], [4.906, 4.289, 7.847], [2.724, 7.119, 4.982], [2.52, 0.818, 4.808], [3.0, 9.289, 6.428], [7.154, 1.352, 10.511], [6.721, 2.428, 8.204], [8.924, 1.301, 6.845], [4.91, 5.771, 5.386], [6.295, 9.533, 10.09], [2.985, 0.97, 9.727], [8.329, 10.443, 4.64], [3.911, 2.611, 2.989], [9.034, 2.571, 1.2], [1.93, 1.956, 7.474], [3.382, 4.103, 0.915], [0.152, 10.616, 6.096], [3.222, 9.234, 2.972], [7.201, 9.98, 7.209], [4.501, 6.152, 10.063], [8.436, 10.425, 1.266], [6.38, 3.854, 1.074], [3.898, 2.534, 5.909], [9.086, 8.106, 6.382], [0.203, 2.402, 5.651], [0.82, 7.834, 6.936], [6.421, 7.706, 5.918], [0.086, 8.347, 9.631], [1.242, 6.252, 1.654], [10.15, 2.911, 8.708], [7.179, 4.587, 9.349], [10.256, 0.649, 9.993], [0.886, 3.745, 0.565], [4.521, 0.654, 7.439], [8.508, 4.904, 3.585], [3.28, 6.548, 7.506], [10.427, 0.645, 3.334], [4.794, 2.636, 10.032], [3.261, 5.347, 3.029], [6.33, 1.548, 5.669], [3.965, 7.301, 1.575], [0.123, 5.582, 7.749], [7.8, 7.497, 8.766], [4.951, 8.448, 8.222], [8.838, 7.784, 1.476], [6.645, 6.74, 0.538], [3.058, 9.031, 10.199], [9.569, 5.938, 10.032], [10.672, 6.021, 5.04], [4.832, 0.271, 1.381], [8.863, 2.434, 4.157], [6.178, 8.994, 1.929], [7.586, 4.864, 6.412], [6.094, 6.322, 2.917]], "Zr": [[10.14, 4.066, 4.584], [3.682, 1.971, 1.042], [9.894, 7.362, 8.12], [1.296, 10.293, 10.578], [1.65, 5.951, 6.381], [4.416, 7.655, 6.17], [0.063, 1.138, 7.834], [9.41, 9.461, 2.789], [3.802, 2.459, 8.255], [4.129, 4.005, 4.438], [4.939, 5.381, 1.391], [3.331, 9.98, 8.346], [0.407, 4.339, 9.403], [4.816, 8.117, 10.637], [0.193, 2.318, 1.958], [6.934, 5.867, 4.789], [7.518, 3.208, 2.736], [10.572, 7.418, 0.685], [2.419, 7.359, 3.007], [1.64, 10.49, 3.269]]}}, "structure_relaxed_by_dft": {"cubic_cell_side_angstrom": 10.684, "positions_angstrom": {"Al": [[9.915, 7.581, 4.858], [2.006, 2.355, 5.738], [8.818, 1.109, 0.209], [7.674, 8.94, 5.592], [7.73, 6.137, 9.957], [3.808, 5.382, 8.683], [7.202, 1.125, 7.113], [9.665, 1.058, 5.131], [1.93, 4.589, 1.875], [6.68, 4.125, 7.678], [4.49, 0.829, 5.569], [6.603, 10.612, 0.922], [6.523, 2.969, 10.071], [1.231, 9.236, 5.992], [4.863, 9.809, 2.838], [6.774, 0.597, 4.264], [7.219, 7.496, 2.212], [6.682, 8.891, 8.471]], "N": [[5.324, 10.166, 4.535], [0.808, 3.732, 3.134], [0.593, 9.144, 1.569], [1.821, 1.005, 1.495], [8.271, 7.906, 3.932], [0.602, 8.727, 4.199]], "O": [[6.844, 1.269, 2.664], [6.096, 3.958, 3.993], [2.104, 4.192, 5.517], [1.313, 10.206, 8.397], [2.401, 4.31, 8.768], [4.904, 4.294, 7.861], [2.726, 7.113, 4.976], [2.554, 0.828, 4.834], [2.989, 9.284, 6.417], [7.143, 1.345, 10.508], [6.703, 2.422, 8.199], [8.913, 1.295, 6.836], [4.909, 5.766, 5.395], [6.292, 9.526, 10.095], [2.988, 0.952, 9.714], [8.328, 10.439, 4.641], [3.931, 2.608, 2.988], [9.015, 2.565, 1.2], [1.922, 1.974, 7.483], [3.379, 4.101, 0.91], [0.159, 10.616, 6.081], [3.206, 9.241, 2.992], [7.195, 9.98, 7.204], [4.493, 6.154, 10.07], [8.447, 10.417, 1.259], [6.366, 3.84, 1.071], [3.9, 2.558, 5.919], [9.086, 8.114, 6.375], [0.206, 2.395, 5.649], [0.821, 7.823, 6.935], [6.424, 7.699, 5.91], [0.08, 8.35, 9.615], [1.248, 6.248, 1.643], [10.125, 2.902, 8.703], [7.173, 4.582, 9.348], [10.259, 0.655, 9.997], [0.882, 3.745, 0.555], [4.509, 0.655, 7.422], [8.514, 4.892, 3.565], [3.286, 6.557, 7.5], [10.42, 0.65, 3.332], [4.789, 2.623, 10.031], [3.254, 5.343, 3.026], [6.319, 1.554, 5.654], [3.982, 7.319, 1.6], [0.104, 5.575, 7.729], [7.787, 7.496, 8.762], [4.953, 8.449, 8.212], [8.84, 7.776, 1.472], [6.645, 6.73, 0.547], [3.054, 9.02, 10.193], [9.559, 5.932, 10.028], [10.666, 6.013, 5.029], [4.825, 0.243, 1.383], [8.851, 2.436, 4.173], [6.195, 8.986, 1.942], [7.584, 4.856, 6.408], [6.099, 6.317, 2.924]], "Zr": [[10.15, 4.061, 4.577], [3.701, 1.97, 1.055], [9.882, 7.36, 8.109], [1.304, 10.278, 10.558], [1.654, 5.949, 6.394], [4.42, 7.668, 6.16], [0.059, 1.141, 7.823], [9.415, 9.448, 2.79], [3.797, 2.456, 8.253], [4.129, 4.022, 4.445], [4.938, 5.381, 1.394], [3.333, 9.971, 8.334], [0.384, 4.344, 9.392], [4.815, 8.119, 10.644], [0.194, 2.311, 1.928], [6.934, 5.863, 4.786], [7.513, 3.203, 2.735], [10.571, 7.421, 0.675], [2.401, 7.363, 3.006], [1.645, 10.507, 3.29]]}}, "run_times": ["melt and quench on the learned potential PET-MAD-S 1.6 (with VASP's single points, to correct its pressure), 6 runs (97 to 102 atoms): 6,148 to 7,537 s each on 4 vCPUs (AMD EPYC).", "r²SCAN+rVV10 relaxation in VASP, 6 runs (97 to 102 atoms): 271 to 478 s each on 16 vCPUs (AMD EPYC, Intel Xeon).", "r²SCAN response to a field in VASP, 4 runs (97 to 102 atoms): 844 to 1,849 s each on 16 vCPUs (AMD EPYC, Intel Xeon).", "r²SCAN+rVV10 force constants in VASP, 4 runs (97 to 102 atoms): 516 to 1,362 s each on 16 vCPUs (AMD EPYC, Intel Xeon).", "r²SCAN+rVV10 elastic constants in VASP, 6 runs (97 to 102 atoms): 649 to 1,151 s each on 16 vCPUs (AMD EPYC, Intel Xeon).", "HSE06 levels in VASP, 4 runs (97 to 102 atoms): 209 to 293 s each on 16 vCPUs (AMD EPYC).", "r²SCAN optical spectrum in VASP, 4 runs (97 to 102 atoms): 568 to 938 s each on 16 vCPUs (AMD EPYC, Intel Xeon)."]}